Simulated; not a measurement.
{"formula": "Cd2ZnO3", "space_group": "Imm2", "property": "Seebeck coefficient against doping and temperature", "of": {"carriers": "holes"}, "method": {"name": "Boltzmann equation at a constant relaxation time, on r²SCAN's bands with spin–orbit coupling", "program": "The DFT code and BoltzTraP2 26.3.1", "known_error": "In our tests on 18 doped crystals with gaps under 1 eV in r²SCAN, it missed 76 measured coefficients by 24 μV/K in the median, and nine in ten by under 100."}, "notes": ["BoltzTraP2 interpolated the bands from 242 k-points that symmetry leaves distinct, and misses further points near the edges by about 1 meV.", "The undoped values hang on the gap, and the coefficient above all on the assumption that electrons and holes have the same relaxation time.", "Each mass is that of one parabolic band with as many holes and the same conductivity or Seebeck coefficient. Those are of the holes alone, and count the undoped crystal's own among them.", "The values without an axis are for grains of all orientations side by side.", "While one sign of carrier conducts, the coefficient depends on how the relaxation time changes with energy, and not on its length. The second set of values has scattering in proportion to the density of states, which in doped crystals missed measurements by more, nearly always falling short, and sometimes had the wrong sign.", "Doping only moves the Fermi level in the static crystal's bands, which is crude at 10²¹ per cm³. Phonon drag and polarons are left out, and whether the crystal can be so doped or so heated isn't calculated.", "The remaining notes are on the crystal's structure and ground state.", "The gap of an oxide of Zn, Cd, In or tetravalent Sn in r²SCAN is often half the real one."], "caution": "Some of these results are doubtful; see the notes after them.", "values": {"net_doping_per_cm3": [1e+18, 1e+19, 1e+20, 1e+21], "seebeck_coefficient_microvolt_per_K": {"300 K": [427, 451, 269, 113], "600 K": [-137, 88, 354, 182], "900 K": [-104, -69, 284, 226]}, "seebeck_coefficient_with_scattering_by_density_of_states_microvolt_per_K": {"300 K": [-443, 5, 150, 77], "600 K": [-128, -200, -259, 104], "900 K": [-82, -99, -195, -49]}, "seebeck_coefficient_by_axis_microvolt_per_K": {"a": {"300 K": [400, 478, 289, 118], "600 K": [-143, 71, 364, 189], "900 K": [-107, -73, 287, 235]}, "b": {"300 K": [438, 428, 252, 108], "600 K": [-132, 95, 345, 176], "900 K": [-102, -66, 280, 219]}, "c": {"300 K": [436, 460, 273, 112], "600 K": [-136, 94, 355, 182], "900 K": [-104, -67, 286, 224]}}, "conductivity_over_relaxation_time_1e18_per_ohm_m_s": {"300 K": [0.019, 0.15, 1.5, 15], "600 K": [0.57, 0.37, 1.5, 15], "900 K": [1.9, 1.6, 1.8, 15]}, "conductivity_over_relaxation_time_by_axis_1e18_per_ohm_m_s": {"a": {"300 K": [0.015, 0.11, 1.2, 13], "600 K": [0.55, 0.34, 1.3, 14], "900 K": [1.9, 1.5, 1.7, 14]}, "b": {"300 K": [0.024, 0.19, 1.8, 16], "600 K": [0.61, 0.4, 1.7, 16], "900 K": [2.0, 1.7, 2.0, 15]}, "c": {"300 K": [0.018, 0.15, 1.5, 15], "600 K": [0.56, 0.36, 1.5, 15], "900 K": [1.9, 1.6, 1.8, 15]}}, "undoped_seebeck_coefficient_microvolt_per_K": {"300 K": -296, "600 K": -146, "900 K": -107}, "undoped_seebeck_coefficient_with_scattering_by_density_of_states_microvolt_per_K": {"300 K": -274, "600 K": -118, "900 K": -80}, "undoped_seebeck_coefficient_by_axis_microvolt_per_K": {"a": {"300 K": -307, "600 K": -151, "900 K": -109}, "b": {"300 K": -286, "600 K": -142, "900 K": -105}, "c": {"300 K": -296, "600 K": -146, "900 K": -107}}, "undoped_conductivity_over_relaxation_time_1e18_per_ohm_m_s": {"300 K": 0.035, "600 K": 0.65, "900 K": 2.0}, "undoped_conductivity_over_relaxation_time_by_axis_1e18_per_ohm_m_s": {"a": {"300 K": 0.033, "600 K": 0.62, "900 K": 1.9}, "b": {"300 K": 0.038, "600 K": 0.69, "900 K": 2.1}, "c": {"300 K": 0.033, "600 K": 0.63, "900 K": 2.0}}, "undoped_carriers_of_each_sign_per_cm3": {"300 K": 1e+17, "600 K": 2.7e+18, "900 K": 1.1e+19}, "fermi_level_below_the_valence_band_top_eV": {"300 K": [-0.11, -0.05, 0.01, 0.11], "600 K": [-0.24, -0.18, -0.06, 0.09], "900 K": [-0.32, -0.29, -0.15, 0.05]}, "conductivity_mass_in_electron_masses": {"300 K": [1.8, 1.9, 1.9, 1.9], "600 K": [1.9, 1.9, 1.9, 1.9], "900 K": [1.9, 1.9, 1.9, 1.9]}, "seebeck_mass_in_electron_masses": {"300 K": [3.4, 3.4, 3.7, 4.2], "600 K": [4.0, 4.0, 4.0, 4.1], "900 K": [4.0, 4.0, 4.0, 4.0]}, "highest_power_factor_over_relaxation_time_1e10_W_per_m_K2_s": {"300 K": 19, "600 K": 50, "900 K": 75}, "doping_at_that_power_factor_per_cm3": {"300 K": 9e+20, "600 K": 1e+21, "900 K": 1e+21}, "seebeck_coefficient_at_that_power_factor_microvolt_per_K": {"300 K": 119, "600 K": 182, "900 K": 226}, "gap_of_these_bands_eV": 0.21}, "structure": {"cell": {"a": 3.42, "b": 10.414, "c": 4.924}, "sites": [["Cd", "4d", 0, 0.3369, 0], ["Zn", "2a", 0, 0, 0.0044], ["O", "2b", 0, 0.5, 0.7157], ["O", "4d", 0, 0.1548, 0.7773]], "relaxed_in": "r²SCAN", "starting_structure": "a calculated one from the Alexandria database"}, "ground_state": {"method": "r²SCAN", "program": "dft", "energy_above_hull_meV_per_atom": 77, "magnetic_order": "none"}, "notes_on_the_results": {"notes": ["The undoped crystal's own electrons and holes change the coefficient by 10 μV/K or more up to 10¹⁸ per cm³ at 300 K, up to 10²⁰ at 600 K and up to 10²⁰ at 900 K, and the second set's often at heavier doping and lower temperature too. Those values, of which some even have their sign reversed, hang on the gap, and on giving electrons and holes the same relaxation time. r²SCAN usually makes a gap too narrow. HSE06 gives these bands a gap of 1.25 eV.", "The bands have a gap of 0.21 eV, against a gap of 0.23 eV without spin–orbit coupling.", "Within 0.3 eV of their top, the valence bands have maxima at Γ (one valley) and at Γ (one valley, shared by 2 bands, 0.04 eV lower).", "The highest power factor is sought among the dopings of 10¹⁷ to 10²¹ per cm³ that give the coefficient the carriers' own sign, and leave the Fermi level within 0.5 eV of the gap. At 600 and 900 K it is still rising at one of those limits."]}, "run_times": {"this_property": ["r²SCAN+SOC single point with band energies, 2 runs (6 atoms, 192 k-points): 13 s (bands at 93 k-points) and 16 s (bands at 135 k-points) on 16 vCPUs (AMD EPYC).", "r²SCAN+SOC single point with band energies, 2 runs (6 atoms, 192 k-points, bands at 21 k-points): 19 to 25 s each on 4 vCPUs (AMD EPYC).", "BoltzTraP2, band interpolation and Boltzmann transport (6 atoms, 14 bands, 242 irreducible k-points): 27 s on 4 vCPUs (Intel Xeon).", "BoltzTraP2, band interpolation and search for valleys (6 atoms, 14 bands, 242 irreducible k-points): 18 s on 4 vCPUs (Intel Xeon).", "Together these used 14 vCPU-minutes."]}}